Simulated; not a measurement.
{"formula": "HfTi6Sn4", "space_group": "R-3m", "property": "Bader charges", "method": {"name": "r²SCAN, with Bader's analysis of the density", "program": "our DFT code", "known_error": "In our tests on over 100 crystals, our DFT code's and VASP's mean charges of an element differed by 0.01 e in the median, and by about 0.3 e at most, in perchlorates, where our DFT code's match a calculation with all the electrons."}, "notes": ["Sites are numbered by element in the order of the structure's list, and are given only where an element's atoms differ by 0.05 e or more.", "A Bader charge is not an oxidation state: in a salt it's usually smaller, and in an alloy it also counts how the atoms share the space.", "Our own script averages the atoms' charges, and gives any maximum of the density on a bond between two like atoms of a non-metal or metalloid to those atoms.", "Electrons between the atoms, as in an electride, count as an atom's unless the density has a maximum there.", "The values leave out spin–orbit coupling.", "The remaining notes are on the crystal's structure and ground state.", "r²SCAN can give a metal moments that are too large, or that the real one lacks, and can choose the wrong order."], "caution": "The crystal's structure or ground state is in some doubt; see the notes after the results.", "values": {"mean_charges_e": {"Hf": 1.32, "Ti": 0.84, "Sn": -1.59}, "charges_of_unlike_sites_e": {"Sn1": -1.82, "Sn2": -1.35}, "mean_basin_volumes_Å3": {"Hf": 18.0, "Ti": 13.4, "Sn": 28.8}}, "structure": {"cell": {"a": 5.727, "c": 22.515}, "sites": [["Hf", "3a", 0, 0, 0], ["Ti", "18h", 0.1622, 0.8378, 0.439], ["Sn", "6c", 0, 0, 0.1259], ["Sn", "6c", 0, 0, 0.332]], "relaxed_in": "r²SCAN", "starting_structure": "a calculated one from the Open Quantum Materials Database"}, "ground_state": {"method": "r²SCAN", "program": "our DFT code", "energy_above_hull_meV_per_atom": 14, "magnetic_order": "antiferromagnetic", "kind_of_order_is_decided_in_this_method": false}, "notes_on_the_results": {"notes": ["The remaining notes are on the crystal's structure and ground state.", "The magnetic order is undecided, since the lowest states are too close to rank with confidence."]}, "run_times": {"this_property": ["Our DFT code, r²SCAN single point with Bader charges, 2 runs (22 atoms, 392 k-points, spin-polarised): 1.7 to 2.8 min each on 16 vCPUs (AMD EPYC)."]}}